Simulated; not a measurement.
{"formula": "CuAlSe2", "space_group": "P4_2/m", "property": "Bader charges", "method": {"name": "r²SCAN+rVV10, with Bader's analysis of the density", "program": "our DFT code", "known_error": "In our tests on over 100 crystals, our DFT code's and VASP's mean charges of an element differed by 0.01 e in the median, and by about 0.3 e at most, in perchlorates, where our DFT code's match a calculation with all the electrons."}, "notes": ["A Bader charge is not an oxidation state: in a salt it's usually smaller, and in an alloy it also counts how the atoms share the space.", "Our own script averages the atoms' charges, and gives any maximum of the density on a bond between two like atoms of a non-metal or metalloid to those atoms.", "The remaining notes are on the crystal's structure and ground state.", "r²SCAN+rVV10 puts Cu's and Ag's filled d levels too high, so such a compound's gap is typically 0.6 to 1.1 eV too narrow, and can close."], "structure": {"cell": {"a": 5.724, "c": 6.099}, "sites": [["Cu", "2c", 0, 0.5, 0], ["Al", "2e", 0, 0, 0.25], ["Se", "4j", 0.2593, 0.2017, 0]], "relaxed_in": "r²SCAN+rVV10", "starting_structure": "a calculated one from the Open Quantum Materials Database"}, "values": {"mean_charges_e": {"Cu": 0.33, "Al": 2.22, "Se": -1.28}, "mean_basin_volumes_Å3": {"Cu": 19.6, "Al": 6.1, "Se": 37.1}}, "ground_state": {"method": "r²SCAN+rVV10", "program": "our DFT code", "energy_above_hull_meV_per_atom": 147, "magnetic_order": "none"}, "notes_on_the_results": {"notes": ["The remaining notes are on the crystal's structure and ground state.", "The crystal lies 147 meV per atom above another structure of this formula, a measured one (COD 1542202) in space group I-42d."]}, "run_times": {"this_property": ["Our DFT code, r²SCAN+rVV10 single point with Bader charges (8 atoms, 200 k-points): 22 s on 4 vCPUs (AMD EPYC)."]}}